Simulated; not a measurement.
{"material": "amorphous Al₂Hf₂O₇ on monolayer WS₂", "family": "amorphous insulators on monolayer channels", "design": {"channel": "WS2", "host": "Hf", "guest": "Al", "share": 0.5, "nitrogen": 0}, "what": "one cell of amorphous Al₂Hf₂O₇", "formula": "Al20Hf20O70", "method": "Quenched from the melt with the learned potential PET-MAD, which also gave the vibrations, and relaxed with its cell in r²SCAN (our DFT code). The gap with vibrations is from one snapshot, so its difference from the gap at rest is noisy. A gap is at Γ. It passes over one filled level for every 20 anions, and up to as many empty ones that are spread over fewer than ten atoms. The optical permittivity is from r²SCAN in VASP.", "check_against_measurements": {"summary": "This method failed its check, against 20 barriers for holes by photoemission on MoS₂ and WS₂ of one or more layers. A change of insulator was 1.31 eV off (root mean square), where 0.5 was allowed and predicting no change gives 1.28. The values were 1.0 eV off, and the worst, one each of TiO₂ and ZnO, 2.5 eV. Three changes of channel on silica were 0.95 eV off, against 0.57. Six conduction edges by internal photoemission were from 0.4 eV too low to 1.4 eV too high. These figures are from before hydrogen was tethered to the anions in the melt. The channel's gap, which the barrier for electrons subtracts, is unchecked, as are the density, the permittivity and the bonds.", "properties": {}}, "caveats": ["By our own rule, a cell is partly crystallised if its cations' strongest Bragg peak is over half a perfect crystal's. Glassy ones have 0.15 to 0.4 of it, and some lie between.", "The hybrid's gaps of these glasses can miss those of real films by about 2 eV either way. Silica's is 9.9 eV against a measured 8.9 (Afanas'ev and Stesmans, 2000)."], "quench_ps": 13.8, "partly_crystallised": false, "density_g_cm3": 6.565, "optical_permittivity_zz": 3.478, "gap_ev": {"r2scan": 4.592, "hse06": 5.704, "dielectric_dependent_pbe0": 6.827, "dielectric_dependent_pbe0_with_vibrations": 6.602}, "cations": {"Al": {"anions_around": 4.9, "median_bond_angstrom": 1.833}, "Hf": {"anions_around": 6.4, "median_bond_angstrom": 2.109}}, "largest_force_left_ev_angstrom": 0.024, "structure_from_learned_potential": {"lattice_angstrom": [[11.041, 0.0, 0.0], [0.0, 11.041, 0.0], [0.0, 0.0, 11.041]], "sites_fractional": [["O", 0.2379, 0.8819, 0.723], ["Hf", 0.2799, 0.9246, 0.1065], ["O", 0.1365, 0.5898, 0.8914], ["O", 0.4862, 0.7944, 0.6649], ["O", 0.4114, 0.504, 0.4204], ["Hf", 0.0182, 0.2135, 0.6881], ["Hf", 0.538, 0.6345, 0.7341], ["Hf", 0.6999, 0.3283, 0.6494], ["Hf", 0.4416, 0.1491, 0.5379], ["O", 0.9648, 0.5021, 0.1998], ["Al", 0.0065, 0.9128, 0.4505], ["O", 0.571, 0.4643, 0.6746], ["O", 0.5481, 0.6755, 0.3447], ["O", 0.6994, 0.888, 0.5392], ["O", 0.6854, 0.7415, 0.8015], ["O", 0.3615, 0.5537, 0.6327], ["Al", 0.3922, 0.2608, 0.2716], ["O", 0.8635, 0.6223, 0.9374], ["O", 0.5038, 0.3688, 0.2504], ["O", 0.3902, 0.8007, 0.0142], ["Al", 0.5401, 0.5177, 0.3008], ["Al", 0.0993, 0.8129, 0.6494], ["Al", 0.4836, 0.9998, 0.2881], ["O", 0.3625, 0.6822, 0.8259], ["O", 0.1376, 0.8328, 0.0437], ["O", 0.1856, 0.1714, 0.7666], ["O", 0.274, 0.0621, 0.5322], ["Al", 0.862, 0.3696, 0.1798], ["O", 0.6904, 0.7786, 0.0464], ["O", 0.7797, 0.4047, 0.0428], ["Hf", 0.7985, 0.767, 0.6534], ["Al", 0.7704, 0.5544, 0.4522], ["O", 0.8971, 0.6258, 0.6965], ["O", 0.9434, 0.1393, 0.8571], ["O", 0.7153, 0.1642, 0.4303], ["Hf", 0.7091, 0.5656, 0.9985], ["O", 0.2949, 0.443, 0.8323], ["Al", 0.5567, 0.1008, 0.8137], ["O", 0.8428, 0.2023, 0.6399], ["O", 0.1417, 0.3117, 0.2722], ["Al", 0.2983, 0.9196, 0.4494], ["O", 0.5445, 0.5828, 0.9161], ["O", 0.7321, 0.2617, 0.2225], ["O", 0.4727, 0.0109, 0.1277], ["Hf", 0.3842, 0.8773, 0.829], ["Al", 0.1772, 0.2857, 0.432], ["Al", 0.0371, 0.4356, 0.3329], ["Al", 0.4149, 0.1246, 0.038], ["O", 0.3547, 0.7646, 0.4608], ["O", 0.8101, 0.9448, 0.7398], ["O", 0.95, 0.2467, 0.1072], ["Hf", 0.9912, 0.5116, 0.6076], ["O", 0.9026, 0.919, 0.9581], ["Al", 0.6237, 0.2897, 0.3457], ["Hf", 0.7175, 0.8954, 0.9126], ["O", 0.6747, 0.6577, 0.5599], ["O", 0.3297, 0.2591, 0.4191], ["O", 0.0139, 0.8615, 0.3012], ["O", 0.6118, 0.1401, 0.6635], ["O", 0.148, 0.6452, 0.6346], ["O", 0.7392, 0.3263, 0.8231], ["O", 0.3798, 0.2987, 0.6485], ["O", 0.1401, 0.4412, 0.47], ["Hf", 0.9864, 0.9333, 0.1297], ["Al", 0.9576, 0.976, 0.8105], ["O", 0.3212, 0.9432, 0.2886], ["O", 0.3177, 0.019, 0.953], ["O", 0.9515, 0.8107, 0.5594], ["O", 0.152, 0.8728, 0.5001], ["O", 0.4726, 0.2064, 0.9122], ["Hf", 0.9788, 0.6762, 0.2806], ["O", 0.0782, 0.2105, 0.5226], ["Al", 0.4055, 0.6437, 0.9834], ["Hf", 0.7644, 0.0543, 0.5688], ["O", 0.5041, 0.154, 0.3308], ["O", 0.0186, 0.817, 0.7939], ["Hf", 0.8163, 0.2284, 0.9517], ["O", 0.3238, 0.2054, 0.1407], ["O", 0.6766, 0.4575, 0.3688], ["O", 0.5507, 0.9446, 0.8544], ["O", 0.6007, 0.8932, 0.3077], ["Hf", 0.3231, 0.2671, 0.8146], ["O", 0.4652, 0.9717, 0.4696], ["O", 0.1239, 0.06, 0.1317], ["Al", 0.1271, 0.2301, 0.1242], ["O", 0.1749, 0.3187, 0.9964], ["Hf", 0.2664, 0.6072, 0.4642], ["O", 0.6969, 0.0933, 0.9229], ["O", 0.7971, 0.6905, 0.3367], ["O", 0.62, 0.5813, 0.1583], ["O", 0.5547, 0.3095, 0.5049], ["O", 0.0411, 0.3871, 0.7211], ["Hf", 0.0136, 0.7142, 0.944], ["Al", 0.2153, 0.469, 0.9744], ["Hf", 0.8544, 0.155, 0.3092], ["Al", 0.2212, 0.0383, 0.6807], ["O", 0.8135, 0.4421, 0.5721], ["Al", 0.2514, 0.5816, 0.7549], ["O", 0.3181, 0.5455, 0.0639], ["O", 0.0522, 0.0142, 0.6819], ["O", 0.9194, 0.3237, 0.3363], ["O", 0.9411, 0.7458, 0.1188], ["O", 0.1488, 0.6293, 0.3268], ["Hf", 0.5442, 0.8003, 0.4838], ["Al", 0.4497, 0.4262, 0.5656], ["O", 0.9073, 0.0356, 0.4493], ["O", 0.8461, 0.0213, 0.1899], ["Hf", 0.6692, 0.7505, 0.2265], ["O", 0.3982, 0.0703, 0.7283], ["O", 0.9407, 0.5528, 0.4284]]}, "structure_after_r2scan": {"lattice_angstrom": [[11.055, -0.113, 0.084], [-0.113, 11.076, -0.324], [0.084, -0.324, 10.814]], "sites_fractional": [["O", 0.2418, 0.8788, 0.7239], ["Hf", 0.2642, 0.9226, 0.1067], ["O", 0.1201, 0.5875, 0.9043], ["O", 0.4844, 0.7924, 0.6632], ["O", 0.4111, 0.4978, 0.4064], ["Hf", 0.0153, 0.1938, 0.668], ["Hf", 0.5438, 0.6399, 0.7301], ["Hf", 0.6919, 0.3317, 0.6384], ["Hf", 0.435, 0.1493, 0.534], ["O", 0.9654, 0.511, 0.1898], ["Al", 0.0144, 0.9184, 0.4745], ["O", 0.5686, 0.47, 0.6635], ["O", 0.5545, 0.6689, 0.3315], ["O", 0.6987, 0.8873, 0.5479], ["O", 0.6842, 0.7565, 0.8028], ["O", 0.3556, 0.5506, 0.6218], ["Al", 0.3979, 0.2499, 0.2722], ["O", 0.8404, 0.6086, 0.9501], ["O", 0.513, 0.3531, 0.2393], ["O", 0.3801, 0.8034, 0.0135], ["Al", 0.5444, 0.5109, 0.2864], ["Al", 0.1036, 0.8064, 0.654], ["Al", 0.494, 0.9905, 0.2775], ["O", 0.3613, 0.6804, 0.8232], ["O", 0.1176, 0.818, 0.0665], ["O", 0.182, 0.1786, 0.7427], ["O", 0.2687, 0.0561, 0.5249], ["Al", 0.8768, 0.3551, 0.1777], ["O", 0.6658, 0.8241, 0.0556], ["O", 0.7801, 0.3715, 0.0488], ["Hf", 0.8026, 0.7651, 0.6556], ["Al", 0.7727, 0.5554, 0.4485], ["O", 0.8972, 0.6256, 0.7089], ["O", 0.97, 0.1308, 0.852], ["O", 0.7361, 0.1927, 0.48], ["Hf", 0.7017, 0.5074, 0.9709], ["O", 0.2831, 0.4483, 0.8238], ["Al", 0.5458, 0.1115, 0.8145], ["O", 0.8307, 0.2079, 0.7002], ["O", 0.1549, 0.3286, 0.2549], ["Al", 0.3026, 0.9097, 0.4446], ["O", 0.5427, 0.5875, 0.9097], ["O", 0.7577, 0.2539, 0.2509], ["O", 0.4831, 0.0181, 0.1199], ["Hf", 0.3858, 0.872, 0.8276], ["Al", 0.1701, 0.2912, 0.414], ["Al", 0.0594, 0.46, 0.3168], ["Al", 0.4105, 0.1189, 0.0356], ["O", 0.3615, 0.7575, 0.4499], ["O", 0.8205, 0.9468, 0.7429], ["O", 0.9703, 0.2556, 0.079], ["Hf", 0.9877, 0.5076, 0.6075], ["O", 0.8952, 0.9291, 0.9693], ["Al", 0.63, 0.2932, 0.3419], ["Hf", 0.7093, 0.9135, 0.9174], ["O", 0.6774, 0.6559, 0.5614], ["O", 0.3217, 0.2547, 0.4167], ["O", 0.014, 0.8682, 0.3153], ["O", 0.5992, 0.149, 0.6656], ["O", 0.1467, 0.6421, 0.6393], ["O", 0.7193, 0.3699, 0.827], ["O", 0.383, 0.3015, 0.6503], ["O", 0.141, 0.4422, 0.473], ["Hf", 0.9743, 0.9418, 0.1457], ["Al", 0.9669, 0.9715, 0.8186], ["O", 0.3285, 0.9351, 0.2823], ["O", 0.3089, 0.0132, 0.952], ["O", 0.9572, 0.8021, 0.5641], ["O", 0.1595, 0.854, 0.4986], ["O", 0.4629, 0.2126, 0.9181], ["Hf", 0.9717, 0.6836, 0.2862], ["O", 0.0552, 0.2044, 0.4805], ["Al", 0.4059, 0.6467, 0.9816], ["Hf", 0.7533, 0.0513, 0.5991], ["O", 0.5087, 0.1462, 0.3363], ["O", 0.0233, 0.8161, 0.8074], ["Hf", 0.8308, 0.2392, 0.913], ["O", 0.3164, 0.1928, 0.1448], ["O", 0.6749, 0.4588, 0.364], ["O", 0.5455, 0.9594, 0.8519], ["O", 0.6054, 0.882, 0.3028], ["Hf", 0.3142, 0.2713, 0.8193], ["O", 0.467, 0.9668, 0.4718], ["O", 0.1205, 0.058, 0.1288], ["Al", 0.1345, 0.2293, 0.1119], ["O", 0.1975, 0.3142, 0.9838], ["Hf", 0.2699, 0.6029, 0.4579], ["O", 0.6999, 0.1151, 0.9083], ["O", 0.7956, 0.6876, 0.3439], ["O", 0.6268, 0.5668, 0.1397], ["O", 0.5503, 0.3106, 0.4963], ["O", 0.0262, 0.3694, 0.706], ["Hf", 0.9925, 0.7084, 0.952], ["Al", 0.2101, 0.4739, 0.9738], ["Hf", 0.8816, 0.1791, 0.3669], ["Al", 0.2297, 0.0328, 0.6811], ["O", 0.813, 0.438, 0.5644], ["Al", 0.2505, 0.5813, 0.7493], ["O", 0.3187, 0.5499, 0.0627], ["O", 0.062, 0.9967, 0.6728], ["O", 0.9437, 0.3443, 0.3318], ["O", 0.8994, 0.757, 0.1339], ["O", 0.1438, 0.6106, 0.3209], ["Hf", 0.5487, 0.7982, 0.4735], ["Al", 0.4441, 0.4244, 0.5578], ["O", 0.9066, 0.0369, 0.4979], ["O", 0.8707, 0.0467, 0.241], ["Hf", 0.6833, 0.7376, 0.2087], ["O", 0.3899, 0.0764, 0.7274], ["O", 0.9423, 0.5656, 0.4353]]}, "run_times": ["r²SCAN and HSE06 on the channel in our DFT code, 2 runs (3 to 12 atoms): 22 to 28 s each on 16 vCPUs (AMD EPYC, Intel Xeon).", "melt, quench and vibrations of the glass with PET-MAD, 6 runs (110 atoms): 1,183 to 3,055 s each on 4 vCPUs (AMD EPYC, Intel Xeon).", "r²SCAN relaxation of the glass in our DFT code, 6 runs (110 atoms): 103 to 421 s each on 16 vCPUs (AMD EPYC, Intel Xeon).", "levels of the glass in our DFT code, once with HSE06 and twice with dielectric-dependent PBE0, 6 runs (110 atoms): 289 to 497 s each on 16 vCPUs (AMD EPYC).", "melt and quench of the film with PET-MAD, 16 runs (133 atoms): 1,150 to 2,644 s each on 4 vCPUs (AMD EPYC, Intel Xeon).", "relaxation of the sheet on the film with PET-MAD and D3, 16 runs (169 atoms): 550 to 864 s each on 4 vCPUs (AMD EPYC).", "r²SCAN+rVV10 relaxation of the stack in our DFT code, 16 runs (169 atoms): 77 to 191 s each on 16 vCPUs (AMD EPYC, Intel Xeon)."]}